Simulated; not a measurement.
{"formula": "Cu2HgSiSe4", "space_group": "I-42m", "property": "electronic permittivity and Born charges", "method": {"name": "HSE06 perturbation theory, with the ions held, on the structure from r²SCAN", "program": "dft", "known_error": "In our tests of HSE06 on 19 crystals without moments, the electronic permittivity was typically 2% from the measured one, and at worst 35% too low."}, "notes": ["The structure's stability wasn't tested in HSE06.", "The remaining notes are on the crystal's structure and ground state.", "The ground state's two gaps alone don't show whether spin–orbit coupling has inverted the bands.", "r²SCAN puts Cu's and Ag's filled d levels too high, so such a compound's gap is typically 0.6 to 1.1 eV too narrow, and can close."], "caution": "Some of these results are doubtful; see the notes after them.", "structure": {"cell": {"a": 5.754, "c": 10.881}, "sites": [["Cu", "4d", 0, 0.5, 0.25], ["Hg", "2a", 0, 0, 0], ["Si", "2b", 0, 0, 0.5], ["Se", "8i", 0.2211, 0.2211, 0.3674]], "relaxed_in": "r²SCAN", "starting_structure": "a calculated one from the Alexandria database"}, "values": {"electronic_permittivity": null, "refractive_index": null, "principal_refractive_indices": null, "birefringence": null, "reflectance_below_the_gap": null, "electronic_polarisability_Å3_per_formula_unit": null, "electronic_permittivity_tensor": null, "born_charges_e": null}, "ground_state": {"method": "r²SCAN", "program": "dft", "energy_above_hull_meV_per_atom": 0, "magnetic_order": "none"}, "notes_on_the_results": {"notes": ["The numbers that follow are only as calculated, and are too unsure to count as results. The response to a field didn't converge with the k-points of our usual mesh, and no finer one was run.", "Electronic permittivity ε∞, with the ions held: 8.31 in the plane of a and b and 7.71 along c, with a mean of 8.11. Well below the gap and above the vibrations, the mean gives a refractive index of 2.848, and the birefringence is 0.106, with the lower index for a field along c.", "Born charges in e, as means over directions: Cu +0.99, Hg +2.85 (principal values +2.12, +3.22 and +3.22), Si +2.64 (principal values +2.30, +2.80 and +2.80), Se −1.87 (principal values −2.85, −1.58 and −1.16).", "Where the gap without exact exchange is narrow or closed, as it is here, HSE06's electronic permittivity can be far off.", "Spin–orbit coupling may invert the bands, and these values, which leave it out, could then be far off."]}, "run_times": {"this_property": ["HSE06 single point (8 atoms, 75 k-points): 67 s on 16 vCPUs (AMD EPYC).", "HSE06 DFPT permittivity and Born charges with their ground state (8 atoms, 75 k-points): 18 min on 16 vCPUs (Intel Xeon).", "Together these used 5.2 vCPU-hours."]}}